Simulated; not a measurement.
{"formula": "BaSnO3", "space_group": "C2/c", "property": "Mössbauer parameters", "of": {"nucleus": "119Sn"}, "method": {"name": "r²SCAN", "program": "dft", "known_error": "In our tests its isomer shifts missed 27 measured ones by 0.12 mm/s on average, and its splittings were typically a quarter off, and too large for tin(II)."}, "notes": ["The parameters are for atoms at rest. Velocities are for the γ ray of 23.87 keV. The splitting has the sign of eQVzz, for the excited level's tabulated quadrupole moment Q of −132 mb (Stone, IAEA, INDC(NDS)-0833, 2021). A site's number counts its element's sites in the structure's order.", "The isomer shift is against CaSnO₃ or SnO₂, from the density at the nucleus by a straight line that is fitted to the measured shifts of 27 sites. How well it ranks similar crystals hasn't been tested.", "Spin–orbit coupling is left out, which can move the gradients at and beside Sn. In our tests it moved some heavy elements' by next to nothing, and Bi's in Bi₂Se₃ by over half.", "The remaining notes are on the crystal's structure and ground state.", "The gap in r²SCAN is typically 20 to 30% too narrow, by our tests."], "structure": {"cell": {"a": 11.538, "b": 10.498, "c": 5.513, "beta": 92.67}, "sites": [["Ba", "8f", 0.2062, 0.1089, 0.2906], ["Sn", "4e", 0, 0.4247, 0.25], ["Sn", "4e", 0, 0.7503, 0.25], ["O", "8f", 0.0937, 0.2959, 0.4479], ["O", "8f", 0.0929, 0.4267, 0.928], ["O", "8f", 0.129, 0.1321, 0.8497]], "relaxed_in": "r²SCAN", "starting_structure": "a calculated one from the Alexandria database"}, "values": {"sites": {"Sn1": {"isomer_shift_mm_per_s": 0.23, "quadrupole_splitting_mm_per_s": -0.89, "Vzz_1e21_V_per_m2": 10.4, "asymmetry": 0.45, "Vzz_axis": "at 76° to its shortest bond (to O)"}, "Sn2": {"isomer_shift_mm_per_s": 0.36, "quadrupole_splitting_mm_per_s": 0.84, "Vzz_1e21_V_per_m2": -10.1, "asymmetry": 0, "Vzz_axis": "along a"}}, "mean_isomer_shift_mm_per_s": 0.3}, "ground_state": {"method": "r²SCAN", "program": "dft", "energy_above_hull_meV_per_atom": 136, "magnetic_order": "none"}, "notes_on_the_results": {"notes": ["By Löwdin's projections, Sn1's valence shell holds 0.83 s and 1.49 p electrons, of which the p orbital along the axis of Vzz holds 0.48 electrons, and the two across it 0.50 each on average; Sn2's valence shell holds 0.85 s and 1.50 p electrons, of which the p orbital along the axis of Vzz holds 0.52 electrons, and the two across it 0.49 each on average. These counts move charge from anions to cations, so they compare only between sites with like neighbours, and to about 0.03 electron. In our tests an imbalance of under 0.2 electron followed the gradient poorly. In a few test crystals an s electron was worth about +3.6 mm/s of shift, and a p electron −0.4.", "The remaining notes are on the crystal's structure and ground state.", "The crystal lies 136 meV per atom above another structure of this formula, a measured one (COD 1538370) in space group Pm-3m."]}, "run_times": {"this_property": ["r²SCAN single point with electric field gradients (20 atoms, 128 k-points): 13 s on 16 vCPUs (AMD EPYC).", "r²SCAN single point (20 atoms, 128 k-points): 18 s on 16 vCPUs (AMD EPYC).", "Together these used 8.3 vCPU-minutes."]}}